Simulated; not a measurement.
{"series": "The ions of ZrH2Fₙ, in the gas", "what_changes": "the number of F ligands, n", "about": "These values are gathered from the members' own records, and the series may have further members that aren't given here. A pair of members is compared in the methods that have both. The methods disagree on it if two put it in opposite orders, each by more than any stated margin, and it's otherwise too close to tell if one is within that margin. Signs are counted likewise. A percentage is null where the mean size is within the margin. Agreement between methods doesn't show that they're right.", "quantities": [{"quantity": "the vertical ionisation energy, in eV", "methods_and_checks": ["Single points in PySCF, in a triple-zeta basis with diffuse functions (quadruple zeta for CCSD(T)), on ωB97X-D3(BJ) structures, with a shared spin–orbit shift and, unless the value is vertical, zero-point energy. A member may never have been made. The check that follows covers only the members that are marked as within it. On 24 measured vertical ionisation energies of transition metals' compounds (d⁰ and d¹⁰ halides and oxides, metallocenes and two carbonyls), ωB97M-V is off by a mean of 0.22 eV (2.3%), which passes the limit of 5% that was set beforehand, as do its trends."], "members": [{"member": "ZrH2", "ωB97M-V": 6.93, "PBE0-D3(BJ)": 7.09, "r²SCAN-D4": 7.21, "B2GP-PLYP-D3(BJ)": 7.02, "CCSD(T)": 7.02}, {"member": "ZrH2F", "ωB97M-V": 7.81, "PBE0-D3(BJ)": 7.86, "r²SCAN-D4": 7.84, "B2GP-PLYP-D3(BJ)": 7.86, "CCSD(T)": 7.83}, {"member": "ZrH2F2", "ωB97M-V": 11.39, "PBE0-D3(BJ)": 11.13, "r²SCAN-D4": 10.95, "B2GP-PLYP-D3(BJ)": 11.27, "CCSD(T)": 11.35}], "agreement": {"margin": 0.05, "all methods": {"on_each_member's_sign": {"agree": 3, "disagree": 0}, "on_each_pair's_order": {"agree": 3, "disagree": 0}}, "PBE0-D3(BJ) against ωB97M-V": {"on_each_member's_sign": {"agree": 3, "disagree": 0}, "on_each_pair's_order": {"agree": 3, "disagree": 0}, "mean_difference": -0.0167, "mean_absolute_difference_as_percent_of_the_mean_size": 1.8, "mean_absolute_difference_in_changes_between_members_as_percent_of_their_mean_size": 9.4}, "r²SCAN-D4 against ωB97M-V": {"on_each_member's_sign": {"agree": 3, "disagree": 0}, "on_each_pair's_order": {"agree": 3, "disagree": 0}, "mean_difference": -0.0433, "mean_absolute_difference_as_percent_of_the_mean_size": 2.9, "mean_absolute_difference_in_changes_between_members_as_percent_of_their_mean_size": 16.1}, "B2GP-PLYP-D3(BJ) against ωB97M-V": {"on_each_member's_sign": {"agree": 3, "disagree": 0}, "on_each_pair's_order": {"agree": 3, "disagree": 0}, "mean_difference": 0.00667, "mean_absolute_difference_as_percent_of_the_mean_size": 1.0, "mean_absolute_difference_in_changes_between_members_as_percent_of_their_mean_size": 4.7}, "CCSD(T) against ωB97M-V": {"on_each_member's_sign": {"agree": 3, "disagree": 0}, "on_each_pair's_order": {"agree": 3, "disagree": 0}, "mean_difference": 0.0233, "mean_absolute_difference_as_percent_of_the_mean_size": 0.6, "mean_absolute_difference_in_changes_between_members_as_percent_of_their_mean_size": 2.9}}}, {"quantity": "the adiabatic ionisation energy, in eV", "methods_and_checks": ["Single points in PySCF, in a triple-zeta basis with diffuse functions (quadruple zeta for CCSD(T)), on ωB97X-D3(BJ) structures, with a shared spin–orbit shift and, unless the value is vertical, zero-point energy. A member may never have been made. Each ion has the lowest form that any start reached. Other isomers weren't searched for, and may lie lower. The check that follows covers only the members that are marked as within it. On 23 measured adiabatic ionisation energies of transition metals' compounds (small oxides, carbonyls, Cp compounds and three monofluorides), ωB97M-V is off by a mean of 0.22 eV (2.9%), which passes the limit of 5% that was set beforehand, as do its trends."], "members": [{"member": "ZrH2", "ωB97M-V": 6.87, "PBE0-D3(BJ)": 7.03, "r²SCAN-D4": 7.15, "B2GP-PLYP-D3(BJ)": 6.96, "CCSD(T)": 6.97}, {"member": "ZrH2F", "ωB97M-V": 7.51, "PBE0-D3(BJ)": 7.54, "r²SCAN-D4": 7.54, "B2GP-PLYP-D3(BJ)": 7.54, "CCSD(T)": 7.52}, {"member": "ZrH2F2", "note": "ZrH2F2⁺ has 1 new H–H contact at a bonding distance (0.78 Å). So this value isn't comparable with an intact ion's.", "ωB97M-V": 8.62, "PBE0-D3(BJ)": 8.56, "r²SCAN-D4": 8.54, "B2GP-PLYP-D3(BJ)": 8.6, "CCSD(T)": 8.7}], "agreement": {"margin": 0.05, "all methods": {"on_each_member's_sign": {"agree": 3, "disagree": 0}, "on_each_pair's_order": {"agree": 3, "disagree": 0}}, "PBE0-D3(BJ) against ωB97M-V": {"on_each_member's_sign": {"agree": 3, "disagree": 0}, "on_each_pair's_order": {"agree": 3, "disagree": 0}, "mean_difference": 0.0433, "mean_absolute_difference_as_percent_of_the_mean_size": 1.1, "mean_absolute_difference_in_changes_between_members_as_percent_of_their_mean_size": 12.6}, "r²SCAN-D4 against ωB97M-V": {"on_each_member's_sign": {"agree": 3, "disagree": 0}, "on_each_pair's_order": {"agree": 3, "disagree": 0}, "mean_difference": 0.0767, "mean_absolute_difference_as_percent_of_the_mean_size": 1.7, "mean_absolute_difference_in_changes_between_members_as_percent_of_their_mean_size": 20.6}, "B2GP-PLYP-D3(BJ) against ωB97M-V": {"on_each_member's_sign": {"agree": 3, "disagree": 0}, "on_each_pair's_order": {"agree": 3, "disagree": 0}, "mean_difference": 0.0333, "mean_absolute_difference_as_percent_of_the_mean_size": 0.6, "mean_absolute_difference_in_changes_between_members_as_percent_of_their_mean_size": 6.3}, "CCSD(T) against ωB97M-V": {"on_each_member's_sign": {"agree": 3, "disagree": 0}, "on_each_pair's_order": {"agree": 3, "disagree": 0}, "mean_difference": 0.0633, "mean_absolute_difference_as_percent_of_the_mean_size": 0.8, "mean_absolute_difference_in_changes_between_members_as_percent_of_their_mean_size": 5.1}}}, {"quantity": "the adiabatic electron affinity, in eV", "methods_and_checks": ["Single points in PySCF, in a triple-zeta basis with diffuse functions (quadruple zeta for CCSD(T)), on ωB97X-D3(BJ) structures, with a shared spin–orbit shift and, unless the value is vertical, zero-point energy. A member may never have been made. Each ion has the lowest form that any start reached. Other isomers weren't searched for, and may lie lower. The check that follows covers only the members that are marked as within it. On 36 measured adiabatic electron affinities of transition metals' compounds (mostly oxides and carbonyls, with only two halides), ωB97M-V is off by a mean of 0.20 eV (9.8%), which passes the limit of 12% that was set beforehand, as do its trends."], "members": [{"member": "ZrH2", "note": "It's within the check. In the reference determinant of B2GP-PLYP-D3(BJ), ZrH2⁻ is a mixture of spins (⟨S²⟩ is 1.32, against 0.75 for a pure doublet), which makes B2GP-PLYP-D3(BJ) less sure.", "ωB97M-V": 0.7, "PBE0-D3(BJ)": 0.61, "r²SCAN-D4": 0.63, "B2GP-PLYP-D3(BJ)": 0.58, "CCSD(T)": 0.86}, {"member": "ZrH2F", "note": "The methods disagree on the spin of ZrH2F⁻: the singlet is lower in B2GP-PLYP-D3(BJ), by up to 0.04 eV. The relaxed ZrH2F⁻ is taken as the triplet in every method.", "ωB97M-V": 0.75, "PBE0-D3(BJ)": 0.82, "r²SCAN-D4": 0.83, "B2GP-PLYP-D3(BJ)": 0.67, "CCSD(T)": 0.74}, {"member": "ZrH2F2", "ωB97M-V": 0.81, "PBE0-D3(BJ)": 0.8, "r²SCAN-D4": 0.8, "B2GP-PLYP-D3(BJ)": 0.73, "CCSD(T)": 0.77}], "agreement": {"margin": 0.05, "all methods": {"on_each_member's_sign": {"agree": 3, "disagree": 0}, "on_each_pair's_order": {"agree": 0, "disagree": 2, "too_close_to_tell": 1}}, "PBE0-D3(BJ) against ωB97M-V": {"on_each_member's_sign": {"agree": 3, "disagree": 0}, "on_each_pair's_order": {"agree": 1, "disagree": 0, "too_close_to_tell": 2}, "mean_difference": -0.01, "mean_absolute_difference_as_percent_of_the_mean_size": 7.5, "mean_absolute_difference_in_changes_between_members_as_percent_of_their_mean_size": 145.5}, "r²SCAN-D4 against ωB97M-V": {"on_each_member's_sign": {"agree": 3, "disagree": 0}, "on_each_pair's_order": {"agree": 1, "disagree": 0, "too_close_to_tell": 2}, "mean_difference": 0.0, "mean_absolute_difference_as_percent_of_the_mean_size": 7.1, "mean_absolute_difference_in_changes_between_members_as_percent_of_their_mean_size": 136.4}, "B2GP-PLYP-D3(BJ) against ωB97M-V": {"on_each_member's_sign": {"agree": 3, "disagree": 0}, "on_each_pair's_order": {"agree": 2, "disagree": 0, "too_close_to_tell": 1}, "mean_difference": -0.0933, "mean_absolute_difference_as_percent_of_the_mean_size": 12.4, "mean_absolute_difference_in_changes_between_members_as_percent_of_their_mean_size": 36.4}, "CCSD(T) against ωB97M-V": {"on_each_member's_sign": {"agree": 3, "disagree": 0}, "on_each_pair's_order": {"agree": 0, "disagree": 1, "too_close_to_tell": 2}, "mean_difference": 0.0367, "mean_absolute_difference_as_percent_of_the_mean_size": 9.3, "mean_absolute_difference_in_changes_between_members_as_percent_of_their_mean_size": 181.8}}}, {"quantity": "the peak of the total cross section for ionisation by electrons, in Å²", "methods_and_checks": ["The binary-encounter-Bethe (BEB) model, on PySCF's Hartree–Fock orbitals with its threshold moved to DFT's ionisation energy, or on G₀W₀'s levels from ωB97X-D3(BJ). Both have core potentials beyond Ne. On 1 measured peak cross section of a transition metal's compound, BEB on Hartree–Fock's levels is off by 0.30 Å² (2.0%), but that is too few to judge."], "members": [{"member": "ZrH2", "BEB on Hartree–Fock's levels": 7.0, "BEB on G₀W₀'s levels": 7.71}, {"member": "ZrH2F", "BEB on Hartree–Fock's levels": 6.48, "BEB on G₀W₀'s levels": 7.26}, {"member": "ZrH2F2", "BEB on Hartree–Fock's levels": 6.43, "BEB on G₀W₀'s levels": 7.44}], "agreement": {"BEB on G₀W₀'s levels against BEB on Hartree–Fock's levels": {"on_each_member's_sign": {"agree": 3, "disagree": 0}, "on_each_pair's_order": {"agree": 2, "disagree": 1}, "mean_difference": 0.833, "mean_absolute_difference_as_percent_of_the_mean_size": 12.6, "mean_absolute_difference_in_changes_between_members_as_percent_of_their_mean_size": 52.6}}}, {"quantity": "the mean static electronic polarisability, in Å³", "methods_and_checks": ["ωB97M-V without its VV10 term, in PySCF, with all electrons in x2c-TZVPPall and diffuse functions. The polarisability is the electronic part alone, from the dipole in small static fields. The check that follows covers only the members that are marked as within it. On 16 measured polarisabilities (of hydrides, halides, three metallocenes and OsO4), ωB97M-V is off by a mean of 0.31 Å³ (3.6%), which passes the limit of 6% that was set beforehand, as do its trends."], "members": [{"member": "ZrH2", "ωB97M-V": 12.6}, {"member": "ZrH2F", "ωB97M-V": 8.47}, {"member": "ZrH2F2", "ωB97M-V": 6.48}]}]}